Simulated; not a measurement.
{"formula": "MgF2", "space_group": "P4_2/mnm", "property": "a dopant's or impurity's charge states, levels and formation energy", "of": {"defect": "Ca on Mg's site"}, "series": ["Guests on Mg's site in MgF2 (P4_2/mnm)", "Ca on Mg's site in different crystals"], "results": {"r²SCAN": {"method": {"name": "r²SCAN supercell at one k-point, searched from several starting structures in PBEsol, corrected for its size, and set against HSE06's band edges, with the energies of the states that are stable or nearly so from a larger supercell of 192 atoms", "program": "VASP 6.6.1 for the supercells and the alignment of the band edges, and our DFT code for the host's permittivities, gap in HSE06 and competing phases, with our own scripts for the search, the relaxations and the size correction", "known_error": "As it's run here, against 16 measured levels of s and p elements on a site (12 in Si or Ge), this method was 0.09 eV off on average, or 7% of the gap (34% at worst), where guessing mid-gap is 31% off. That passed our mark. It gave no value for 2 more. The tests of the method as it's run here weren't blind: the calculation, and our rules for which values count, were refined after results on those cases had been seen, though nothing was fitted to them. Formation energies were checked only for 8 interstitial 3d metals in Si, and were 0.43 eV (16%) from measured ones on average, and mostly too low.", "formation_energies": "They are VASP's, all lowered by 0.08 eV, which is our DFT code's difference from it on single points at a charge of 0, each with its own elements. That is because VASP's PAW files here are lighter."}, "values": {"host_band_gap_in_HSE06_eV": 9.47, "stable_charges": [0], "transition_levels": [], "formation_energy_with_fermi_level_at_valence_band_top_eV": {"0": 0.76}, "formation_energy_with_fermi_level_in_mid_gap_eV": 0.76, "growth_for_these_energies": {"favours_the_defect": "most", "chemical_potentials_from_elements_at_0_K_eV": {"Ca": -1.2, "Mg": 0.0}, "in_equilibrium_with": ["solid CaF₂ from the Materials Project"]}}, "bader_charges": {"method": "Bader's partition of r²SCAN's density in our DFT code, on VASP's structures and spins, in units of e. They are usually much smaller than formal charges.", "by_the_cell's_charge": {"0": {"guest": 1.68, "atom_that_it_replaces": 1.8, "nearest_neighbours": [{"element": "F", "count": 6, "mean_charge": -0.87, "in_the_perfect_crystal": -0.9}]}}}, "second_code": {"method": "Our DFT code repeated the stable states in r²SCAN as single points on VASP's structures and spins, with its own PAW files and its own energies of the elements. It then searched each for a lower electronic state, with the spin free and the atoms held. The structures, the band edges, any change in a larger supercell and any hydrogen-like estimate are taken from the first calculation, so those aren't checked. For a localised carrier only the closed shell at its structure was repeated, since its energy is taken from that.", "formation_energy_from_the_elements_in_mid_gap": {"VASP_eV": -0.35, "dft_eV": -0.43, "difference_as_percent": -22.9}, "search_by_charge": {"0": "It found no state more than 0.05 eV lower."}}}, "HSE06": {"method": {"name": "HSE06 supercell at one k-point, with the atoms relaxed from where r²SCAN left them after a search in PBEsol, and also from where the other hybrid did, and corrected for its size, with r²SCAN's changes of energy in a larger supercell of 192 atoms", "program": "Our DFT code, after the semilocal runs in VASP 6.6.1, with our own scripts for the search, the relaxations and the size correction", "known_error": "As it's run here, against 18 measured levels of s and p elements on a site (13 in Si or Ge), this method was 0.08 eV off on average, or 9% of the gap (36% at worst), and mostly too high, where guessing mid-gap is 32% off. That passed our mark. The tests of the method as it's run here weren't blind: the calculation, and our rules for which values count, were refined after results on those cases had been seen, though nothing was fitted to them."}, "values": {"stable_charges": null, "transition_levels": null}}, "DD-RSH-CAM": {"method": {"name": "DD-RSH-CAM supercell at one k-point, with the atoms relaxed from where r²SCAN left them after a search in PBEsol, and corrected for its size, with r²SCAN's changes of energy in a larger supercell of 192 atoms", "program": "Our DFT code, after the semilocal runs in VASP 6.6.1, with our own scripts for the search, the relaxations and the size correction", "known_error": "As it's run here, against 16 measured levels of s and p elements on a site (13 in Si or Ge), this method was 0.10 eV off on average, or 10% of the gap (42% at worst), and mostly too high, where guessing mid-gap is 31% off. That passed our mark. It gave no value for 2 more. The tests of the method as it's run here weren't blind: the calculation, and our rules for which values count, were refined after results on those cases had been seen, though nothing was fitted to them."}, "values": {"host_band_gap_eV": 14.21, "stable_charges": null, "transition_levels": [{"charges": "+1/0", "above_valence_band_eV": null, "below_conduction_band_eV": null}]}}}, "agreement": "This defect has settled charges or levels only in r²SCAN, so no other functional confirms them.", "formation_energy_from_the_elements_in_mid_gap": {"about": "The guest comes from its element at 0 K, and any atom that it replaces returns to its own, so no compound limits their chemical potentials. The Fermi level is in the middle of HSE06's gap, and each method has its own lowest charge there. The elements have r²SCAN's structures and magnetic orders in each method, but for weak moments and moves worth under 0.05 eV, and any change that r²SCAN found in a larger supercell is added in each. Unless it's noted otherwise, the r²SCAN and rev-vdW-DF2 values are VASP's, shifted by our DFT code's difference from it on single points in r²SCAN. The HSE06 value comes from the same code and supercells as its levels, with no dispersion forces. The rev-vdW-DF2 value comes from single points in VASP on r²SCAN's structures and spins, at each charge within 0.5 eV of the lowest in r²SCAN. HSE06's and rev-vdW-DF2's formation energies haven't been checked against measurements.", "r²SCAN": {"program": "VASP, shifted towards our DFT code", "charge": 0, "energy_eV": -0.43}, "HSE06": {"no_value": "It isn't settled in this method."}, "rev-vdW-DF2": {"program": "VASP, shifted towards our DFT code", "charge": 0, "energy_eV": -0.33}, "agreement": {"on_the_sign": "they agree", "spread_eV": 0.1, "spread_as_percent_of_the_mean_size": 26}}, "explaining_quantities": {"about": "These are for the first supercell, and the charges that came out stable, except those whose energy is only an estimate. Each functional relaxes from the last one's structure, and stops once it's predicted to gain under 8 meV more (16 in r²SCAN, after its first step), so distances may be a few hundredths of an Å off its own minimum, or still the last one's. One k-point can split bonds that should be equal, by as much as 6% for a soft centre in a narrow gap, and so a splitting of that size doesn't show a real distortion. A guest's move off its site may be false too. Orbitals are Kohn–Sham ones at the supercell's one k-point, which misses the band edges, and count from that functional's own valence-band top with no correction for the cell's charge, so they aren't transition levels. The nearest atoms needn't all be bonded.", "host_band_edges_on_r²SCAN's_structure_with_the_mean_potentials_aligned": {"r²SCAN": {"valence_band_top_eV": 0.0, "conduction_band_bottom_eV": 8.05}, "HSE06": {"valence_band_top_eV": -1.13, "conduction_band_bottom_eV": 8.34}}, "host_static_permittivity_in_r²SCAN_principal_values": [4.6, 5.4, 5.4], "r²SCAN": {"moments_and_shares": "within VASP's atomic spheres", "nearest_atoms_of_the_replaced_atom_Å": {"F": [1.98, 1.98, 1.99, 1.99, 1.99, 1.99]}, "by_charge": {"+1": {"is_settled": false, "nearest_atoms_Å": {"F": [2.11, 2.16, 2.16, 2.18, 2.23, 2.53]}, "guest_off_its_site_Å": 0.32, "largest_move_of_a_host_atom_Å": 0.4, "percent_of_the_trapped_carrier_on_the_guest": 0}, "0": {"nearest_atoms_Å": {"F": [2.18, 2.18, 2.22, 2.22, 2.23, 2.23]}, "guest_off_its_site_Å": 0.0, "largest_move_of_a_host_atom_Å": 0.25, "the_cell's_moment_μB": 0, "highest_filled_orbital": {"eV": -0.08, "percent_on_the_guest": 0}, "lowest_empty_orbital": {"eV": 8.69, "percent_on_the_guest": 3}}}}, "HSE06": {"moments_and_shares": "Hirshfeld's and Voronoi's, in our DFT code", "nearest_atoms_of_the_replaced_atom_Å": {"F": [1.98, 1.98, 1.99, 1.99, 1.99, 1.99]}, "by_charge": {"0": {"is_settled": false, "nearest_atoms_Å": {"F": [2.16, 2.16, 2.2, 2.2, 2.2, 2.2]}, "guest_off_its_site_Å": 0.0, "largest_move_of_a_host_atom_Å": 0.21, "the_cell's_moment_μB": 0, "highest_filled_orbital": {"eV": -0.08, "percent_on_the_guest": 0}, "lowest_empty_orbital": {"eV": 10.13, "percent_on_the_guest": 1}}}}, "DD-RSH-CAM": {"moments_and_shares": "Hirshfeld's and Voronoi's, in our DFT code", "nearest_atoms_of_the_replaced_atom_Å": {"F": [1.99, 1.99, 1.99, 1.99, 1.99, 1.99]}, "by_charge": {"+1": {"is_settled": false, "nearest_atoms_Å": {"F": [2.11, 2.16, 2.16, 2.17, 2.23, 2.51]}, "guest_off_its_site_Å": 0.32, "largest_move_of_a_host_atom_Å": 0.4, "the_cell's_moment_μB": 1, "moment_on_the_guest_μB": 0.0, "highest_filled_orbital": {"eV": -0.06, "percent_on_the_guest": 0}, "lowest_empty_orbital": {"eV": 7.18, "percent_on_the_guest": 0}}, "0": {"is_settled": false, "nearest_atoms_Å": {"F": [2.17, 2.17, 2.2, 2.2, 2.2, 2.2]}, "guest_off_its_site_Å": 0.0, "largest_move_of_a_host_atom_Å": 0.22, "the_cell's_moment_μB": 0, "highest_filled_orbital": {"eV": -0.08, "percent_on_the_guest": 0}, "lowest_empty_orbital": {"eV": 14.88, "percent_on_the_guest": 1}}}}}, "structure": {"host": {"relaxed_in": "r²SCAN", "relaxed_by": "our DFT code", "cell": {"a": 4.619, "c": 3.045}, "sites": [["Mg", "2a", 0, 0, 0], ["F", "4f", 0.303, 0.303, 0]], "starting_structure": "a measured one from the Crystallography Open Database"}, "defect_in_r²SCAN": {"supercell_vectors_Å": [[9.239, 0.0, -3.045], [0.0, 4.619, -9.134], [4.619, 9.239, 0.0]], "the_16_nearest_atoms_from_the_guest_by_charge_Å": {"+1, not settled": [["F", -0.8, 0.81, 1.78], ["F", 1.77, 1.22, -0.15], ["F", -1.27, -1.74, -0.15], ["F", -0.76, 0.74, -1.9], ["F", 1.13, -1.14, 1.55], ["F", 1.2, -1.16, -1.9], ["F", -1.11, 2.85, -0.11], ["Mg", 0.23, -0.24, 3.07], ["F", -2.9, 1.12, -0.1], ["Mg", 0.08, -0.1, -3.39], ["Mg", -2.16, 2.15, 1.48], ["Mg", -2.15, 2.12, -1.67], ["F", -1.22, -1.6, 2.91], ["F", 1.64, 1.17, 2.95], ["Mg", 2.6, 2.1, 1.43], ["Mg", -2.14, -2.58, 1.42]], "0": [["F", 1.55, 1.53, 0.0], ["F", -1.55, -1.54, 0.0], ["F", 0.98, -0.97, 1.75], ["F", -0.97, 0.96, -1.75], ["F", 0.98, -0.97, -1.75], ["F", -0.98, 0.97, 1.75], ["Mg", 0.01, 0.0, -3.14], ["Mg", 0.0, 0.0, 3.14], ["F", -1.38, 3.15, 0.0], ["F", 1.39, -3.16, 0.0], ["F", -3.18, 1.37, 0.0], ["F", 3.19, -1.38, 0.0], ["F", 1.43, 1.4, -3.04], ["F", -1.42, -1.41, 3.04], ["F", 1.41, 1.41, 3.05], ["F", -1.41, -1.42, -3.05]]}}}, "notes": {"on all the methods": ["Charges from +2 to −2 were calculated, in a supercell of 78 atoms whose images lie 9.7 Å apart. There, at one mean-value k-point, away from Γ, VASP relaxed 22 defect structures with PBEsol, and then, with r²SCAN, the best at each charge that the defect held. A relaxation stops, often at its first step in the second functional, once it is predicted to gain under 4 meV more in the first or 8 meV in the second (16 after its first step), and that gain is counted. One that runs out of steps may have up to 50 meV left. The size correction (after Kumagai and Oba) uses a static permittivity of 4.6 to 5.4 by axis. Of the structures in PBEsol, 4 began from random distortions, at a charge of 0. Where PBEsol left other forms near the best there, the lowest few were relaxed in r²SCAN too. That stage found no clearly lower state that is counted.", "An electron that might trap itself beside it wasn't sought.", "Every value leaves out spin–orbit coupling, which in r²SCAN hardly changes the host's gap.", "The host was relaxed with its symmetry kept. On a coarser k-mesh that both codes took, VASP's gap with the supercell's PAW files differs from our DFT code's in HSE06 by −0.035 eV (−0.4%), and in DD-RSH-CAM by −0.087 eV (−0.6%). The conduction-band bottom is set by our DFT code's gap, so depths below it from VASP's cells would change by as much against VASP's own.", "DD-RSH-CAM's share of exact exchange comes from the electronic permittivity in r²SCAN, and wasn't made self-consistent. Fitted to the screening in the random-phase approximation on r²SCAN's bands, its inverse range is 1.53 Å⁻¹.", "The search can still miss a lower structure. In 91 settled defects of a random sample, twelve further random starting structures at each charge that they held lowered the least energy at some Fermi level by over 0.1 eV in 11, in r²SCAN's first supercell. The median of those falls was 0.4 eV (17% of the gap), and the largest 1.9 eV. Counting unstable charges too, 27 of 424 states fell by over 0.1 eV. This record's values include no such further random structures.", "To scale any error here, 0.1 eV is 1.1% of this crystal's gap in HSE06. The tests and other runs of ours that the methods' notes cite mostly used earlier builds of the programs."], "on r²SCAN": ["Aligned by the mean electrostatic potential, HSE06's valence-band top lies 1.13 eV below r²SCAN's, and its conduction-band bottom 0.29 eV above r²SCAN's, whose gap is 8.05 eV with the supercell's settings. Unless it is said below, a deep level stays put while those edges move, so its depth changes by that edge's shift.", "With r²SCAN, VASP also relaxed the states that are stable or nearly so in a larger supercell, of 192 atoms whose images lie 13.1 Å apart, and corrected them likewise. That changed their energies by +0.07 eV at +1 with the hole trapped and 0.00 eV at 0. The results include those changes, while the structures and the relaxation that follows a capture are the first cell's. Any other charge takes the change of the nearest one that was repeated without a trapped carrier. Counting from the valence-band top, the first cell alone gave (+1/0) at 1.46 eV. Not all of that is settled.", "At a charge of 0, it has 6 F at 2.18 to 2.23 Å, where Mg had 6 F at 1.99 Å. At a charge of +1 the defect has the localised hole. 90% of its orbital is on one F. The F's 2 bonds to Mg, of 1.95 Å, lengthen by between 0.18 and 0.23 Å, and its bond to Ca, of 2.23 Å, lengthens by 0.31 Å.", "The following capture's numbers are only for information, and aren't settled, since the energy of one of its two charges isn't. At a charge of +1 the defect can capture an electron from the conduction-band bottom, which frees 8.08 eV. The atoms then move, by 3.3 amu^½ Å in mass-weighted distance, and give 2.01 eV to phonons, so the emission peaks at 6.07 eV. Of that relaxation, 0.63 eV is the correction for the cell's size, mostly for the ions' polarisation beyond it. The motion and its forces are only those within the cell. By the forces that set off that motion, the phonons' mean energy is 48 meV, and so the Huang–Rhys factor is 41. That makes the band 0.74 eV wide at half its height in the cold, and 0.86 eV at 300 K. The two states' parabolas cross 4.6 eV up, which is the classical barrier to capture without light. Any error in HSE06's gap passes into these energies.", "At a charge of +2 at least one starting structure didn't settle, or moved atoms too far out for this cell, and is left out.", "A hole traps itself beside it by 1.39 eV, and in the perfect crystal by 1.42 eV, so the defect hardly binds it, and the energy and levels at a charge of +1 aren't counted.", "These numbers aren't settled, and are only for information. With the Fermi level at the valence-band top, the formation energy came out at −0.62 eV at a charge of +1. A localised carrier's energy is from an orbital of the distorted cell without it, and moves with its band edge from r²SCAN to HSE06. Counted from the valence-band top, the runs put the level (+1/0) at 1.39 eV.", "F₂ is taken as no richer than at 1000 K and 1 bar, and all else is at 0 K.", "HSE06 often makes so wide a gap too narrow, by a few tenths of an eV or, in the widest, by over 2 eV, so levels may lie further from one edge or both than is given, and one just inside the true gap may be missed. The edges' error also passes into the formation energies of charged states, and of those with a shallow or localised carrier.", "The chemical potentials rest on energies at 0 K in r²SCAN, by our DFT code, of the elements, the host and any competing phases, each relaxed within its symmetry and searched for lower magnetic states in small cells. Those phases were picked from lists of known and predicted crystals by earlier calculations and learned potentials' estimates, so one may have been missed. Unmeasured cells that seem to be only the host with a little of the guest weren't counted.", "The formation energy depends only on the difference between the two chemical potentials, and other pairs may give the same.", "Only the nearest neighbours are listed, so longer bonds may be left out."], "on HSE06": ["Our DFT code then relaxed the perfect cell and three of the defect's structures in HSE06, on the same lattice. The perfect cell's atoms hardly moved. The valence-band top and the gap of 9.47 eV are HSE06's by our DFT code for the crystal's own cell, whose atoms were relaxed likewise, but on a k-mesh and with its symmetry kept. That hardly changed the gap.", "At each structure's end our DFT code searched for a lower electronic state, with the net spin free. The atoms were held in that search, so it can miss a state that is lower only once they have moved. For the states that count it found none more than 0.03 eV lower.", "At a charge of +1 the defect was also relaxed from the structure and spin that it has in DD-RSH-CAM, which gave no clearly lower state that it holds tightly.", "With r²SCAN, VASP also relaxed the states that are stable or nearly so in a larger supercell, of 192 atoms whose images lie 13.1 Å apart, and corrected them likewise. That changed their energies by +0.07 eV at +1 and 0.00 eV at 0. HSE06 wasn't run in that cell, and its energies at those charges are given the same changes. Any other charge takes the change of the nearest one that was repeated without a trapped carrier. Where its own hole is spread and not trapped, that state takes the change of the one without it.", "Its levels in HSE06 aren't settled, since the study in r²SCAN, with self-interaction taken out, traps a hole on it, and the hybrid binds it less than that study does, and by under 0.6 eV if at all, starting from a structure from that study.", "Counting from the valence-band top, the study from r²SCAN's energies, in the same gap, has (+1/0) at 1.39 eV. That study's energy at a charge of +1 isn't plain r²SCAN's, whose self-interaction tends to spread a carrier. The trapped hole's energy is taken from its orbital, as calculated in the same structure without that carrier. Not all of that study's levels are settled.", "These further numbers aren't settled. By HSE06's own states, at +1 and 0, (+1/0) lies 0.14 eV inside the valence band, and the charge is 0 throughout the gap."], "on DD-RSH-CAM": ["Our DFT code then relaxed the perfect cell and two of the defect's structures in DD-RSH-CAM, on the same lattice. The perfect cell's atoms moved by up to 0.01 Å, which gained 0.03 eV, and the defect's structures were given the same moves beforehand. The valence-band top and the gap of 14.21 eV are DD-RSH-CAM's by our DFT code for the crystal's own cell, whose atoms were relaxed likewise, but on a k-mesh and with its symmetry kept. That widened the gap by 0.01 eV. DD-RSH-CAM's share of exact exchange falls from 100% at short range to 51% at long range, which is the inverse of the crystal's electronic permittivity, and is half way between at 0.3 Å.", "The study in r²SCAN has these doubts. A hole traps itself beside it by 1.39 eV, and in the perfect crystal by 1.42 eV, so the defect hardly binds it, and the energy and levels at a charge of +1 aren't counted. The hybrid started only from its structures, so a level beside a charge of +1 isn't settled here either.", "At each structure's end our DFT code searched for a lower electronic state, with the net spin free. The atoms were held in that search, so it can miss a state that is lower only once they have moved. For the states that count it found none more than 0.03 eV lower.", "With r²SCAN, VASP also relaxed the states that are stable or nearly so in a larger supercell, of 192 atoms whose images lie 13.1 Å apart, and corrected them likewise. That changed their energies by +0.07 eV at +1 and 0.00 eV at 0. DD-RSH-CAM wasn't run in that cell, and its energies at those charges are given the same changes. Any other charge takes the change of the nearest one that was repeated without a trapped carrier. Where its own hole is spread and not trapped, that state takes the change of the one without it.", "As the Fermi level rises through the gap, the defect's charge seems to go from +1 to 0. (+1/0) isn't settled, and came out 2.96 eV above the valence-band top and 11.26 eV below the conduction-band bottom. No negative state was found to be stable in the gap.", "Counting from the valence-band top, the study from r²SCAN's energies, in HSE06's gap of 9.5 eV, has (+1/0) at 1.39 eV. That puts (+1/0) 8.08 eV below HSE06's conduction-band bottom. That study's energy at a charge of +1 isn't plain r²SCAN's, whose self-interaction tends to spread a carrier. The trapped hole's energy is taken from its orbital, as calculated in the same structure without that carrier. Not all of that study's levels are settled.", "At a charge of 0, it has 6 F at 2.17 to 2.20 Å, where Mg had 6 F at 1.99 Å. At a charge of +1, with one unpaired electron and 95% of the atoms' spin on one F, it has 6 F at 2.11 to 2.51 Å, where Mg had 6 F at 1.99 Å, and lies 0.3 Å off the site.", "The defect's own relaxation in DD-RSH-CAM gained 0.06 eV at +1 and 0.02 eV at 0. With self-interaction taken out, the study in r²SCAN traps a hole 1.39 eV from the valence-band top, at a charge of +1. Methods can differ by half an eV or more on such a carrier, even on one structure.", "The following capture's numbers are only for information, and aren't settled, since its level isn't. At a charge of +1 the defect can capture an electron from the conduction-band bottom, which frees 11.26 eV. The atoms then move, by 3.8 amu^½ Å in mass-weighted distance, and give 2.41 eV to phonons, so the emission peaks at 8.85 eV. Of that relaxation, 0.64 eV is the correction for the cell's size, mostly for the ions' polarisation beyond it. The motion and its forces are only those within the cell. By the forces that set off that motion, the phonons' mean energy is 47 meV, and so the Huang–Rhys factor is 51. That makes the band 0.80 eV wide at half its height in the cold, and 0.94 eV at 300 K. The two states' parabolas cross 8.1 eV up, which is the classical barrier to capture without light. Any error in DD-RSH-CAM's gap passes into these energies.", "At a charge of +2 at least one starting structure didn't settle, or moved atoms too far out for this cell, and is left out.", "In our tests on seven alkali halides, DD-RSH-CAM's gap was within 0.45 eV of the measured one in five, and 0.8 and 1.3 eV too wide in the two fluorides. So this gap may be too wide, and levels may lie nearer one edge or both than is given.", "The search can miss holes that are trapped on separate anions, and the hybrid was given a further start for them only where its notes say so, on one choice of atoms. So a state with several holes may lie lower than any here, by some tenths of an eV or more, which would move or add levels on the valence band's side.", "Only the nearest neighbours are listed, so longer bonds may be left out."]}, "run_times": ["HSE06 single point, with a search for lower states, in our DFT code (78 atoms): 225 s on 8 vCPUs (AMD EPYC).", "HSE06 relaxation, with a search for lower states, in our DFT code, 5 runs (78 atoms): 119 to 3,147 s each on 8 vCPUs (AMD EPYC, Intel Xeon).", "HSE06 band edges of the host in our DFT code (6 atoms): 5 s on 16 vCPUs (AMD EPYC).", "HSE06 relaxation of the host's own cell in our DFT code (6 atoms): 10 s on 8 vCPUs (AMD EPYC).", "HSE06 band edges of the host in our DFT code (6 atoms): 11 s on 8 vCPUs (AMD EPYC).", "DD-RSH-CAM single point, with a search for lower states, in our DFT code, 2 runs (78 atoms): 149 to 546 s each on 8 vCPUs (AMD EPYC).", "DD-RSH-CAM relaxation, with a search for lower states, in our DFT code, 3 runs (78 atoms): 270 to 1,495 s each on 8 vCPUs (AMD EPYC).", "DD-RSH-CAM band edges of the host in our DFT code (6 atoms): 10 s on 16 vCPUs (AMD EPYC).", "DD-RSH-CAM relaxation of the host's own cell in our DFT code (6 atoms): 80 s on 8 vCPUs (Intel Xeon).", "DD-RSH-CAM band edges of the host in our DFT code (6 atoms): 14 s on 8 vCPUs (AMD EPYC).", "r²SCAN single point, with a search for lower states, in our DFT code, 3 runs (78 atoms): 30 to 95 s each on 8 vCPUs (AMD EPYC, Intel Xeon).", "r²SCAN single point of a reference in our DFT code, 2 runs (1 to 2 atoms): 3 to 4 s each on 8 vCPUs (AMD EPYC)."]}